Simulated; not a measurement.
{"formula": "Sc4S", "space_group": "R-3m", "property": "surface energy and work function", "of": {"face": "(0 0 0 1)", "termination": "Sc, with Sc at 2.68 Å and S at 4.27 Å beneath it as cut"}, "method": {"name": "r²SCAN on a slab", "program": "dft", "known_error": "In our r²SCAN tests on four faces of Fe and Ni, work functions were 0.25 to 1.0 eV too low, and Fe's mean surface energy matched measurement; other magnets' are untested."}, "notes": ["The slab was started in the crystal's magnetic order, and no other was tried at the face.", "The surface stress is rough: in our test on one face of a metal, it went from 0.8 to 1.9 N/m with the mesh and the thickness.", "The moments are sizes, for each element's outermost atoms, however deep those lie. Each is within a sphere whose radius is about 0.4 of its atom's shortest bond, so a change in that bond at the face changes the value by that alone.", "The cut breaks 29.3 Sc–Sc (3.28 Å) bonds per nm², for the two new faces together.", "The slab is bare and stoichiometric. A learned potential (PET-OMat) chose its cut and starting positions, from which r²SCAN relaxed it. A reconstruction may have been missed, and no other thickness was tried.", "The remaining notes are on the crystal's structure and ground state.", "r²SCAN can give a metal moments that are too large, or that the real one lacks, and can choose the wrong order."], "structure": {"cell": {"a": 3.438, "c": 33.465}, "sites": [["Sc", "6c", 0, 0, 0.2056], ["Sc", "6c", 0, 0, 0.381], ["S", "3a", 0, 0, 0]], "relaxed_in": "r²SCAN", "starting_structure": "a calculated one from the Alexandria database", "slab": {"atoms": 10, "thickness_A": 22.3, "surface_cell": {"a": 3.44, "b": 3.44, "gamma": 120.0}}}, "values": {"surface_energy_J_per_m2": 1.12, "work_function_eV": 3.59, "tensile_surface_stress_averaged_over_directions_N_per_m": 0.6, "outer_atoms_move_out_from_slab_middle_A": {"Sc": -0.08}, "moment_within_spheres_of_topmost_atoms_μB": {"Sc": 0.06}, "their_moment_within_spheres_in_the_crystal_μB": {"Sc": 0.54}}, "ground_state": {"method": "r²SCAN", "program": "dft", "energy_above_hull_meV_per_atom": 63, "magnetic_order": "antiferromagnetic"}, "run_times": {"this_property": ["The learned potential PET-OMat, first guess at the structure, which DFT may not use (10 atoms): 13 s on 4 vCPUs (AMD EPYC).", "The learned potential PET-OMat, screening and relaxations of candidate slabs, 3 runs (at most 96 atoms): from 25 s (1 face) to 2.0 min (13 faces) on 16 vCPUs, summing to 4.2 min.", "r²SCAN relaxation in a fixed cell, 4 runs (spin-polarised, cell with vacuum): from 11 s (10 atoms, 121 k-points, 4 steps) to 9.0 min (40 atoms, 22 k-points, 8 steps) on 16 vCPUs, summing to 14 min.", "r²SCAN single point, 6 runs (spin-polarised): from 19 s (10 atoms, 256 k-points, cell with vacuum) to 7.5 min (40 atoms, 48 k-points, cell with vacuum) on 16 vCPUs (AMD EPYC), summing to 14 min.", "Together these used 8.4 vCPU-hours.", "These runs were for 3 cuts of its faces together."]}}